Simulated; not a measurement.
{"formula": "In4Se3", "space_group": "Pnnm", "property": "sound speeds, the Debye temperature, and rough estimates of the thermal conductivity", "method": {"name": "Christoffel's equation for sound, starting from the crystal as relaxed in vdW-DF-cx", "program": "VASP 6.6.1", "run_in": "vdW-DF-cx", "by_quantity": ["Debye temperature, longitudinal speed of sound, transverse speed of sound: vdW-DF-cx, from the elastic constants"], "in_general": "The elastic constants, from strained cells in the ground state's own method, give the speeds and the Debye temperature. Cahill's model gives the conductivity of a glass, and Slack's formula a rough one for the crystal, with no scattering calculated and the anharmonicity guessed from Poisson's ratio. In our test on 51 measured crystals, with r²SCAN's elastic constants, Slack's was typically off by a factor of 2.6, either way. The ground state's own program gives the stresses. Our own scripts fit the elastic constants to them, and apply the published formulas."}, "structure": {"cell": {"a": 12.281, "b": 15.042, "c": 4.128}, "sites": [["In", "4g", 0.0227, 0.1829, 0], ["In", "4g", 0.1016, 0.4229, 0], ["In", "4g", 0.1446, 0.0273, 0], ["In", "4g", 0.1614, 0.7076, 0], ["Se", "4g", 0.3446, 0.4158, 0], ["Se", "4g", 0.3529, 0.0904, 0], ["Se", "4g", 0.3637, 0.7692, 0]], "relaxed_in": "vdW-DF-cx", "starting_structure": "a calculated one from the Materials Project"}, "values": {"longitudinal_sound_speed_of_a_polycrystal_in_km/s": 3.13, "shear_sound_speed_of_a_polycrystal_in_km/s": 1.72, "Debye_mean_of_the_sound_speeds_in_km/s": 1.9, "highest_sound_speed_in_any_direction_in_km/s": 3.52, "lowest_sound_speed_in_any_direction_in_km/s": 1.27, "acoustic_impedance_of_a_polycrystal_in_MRayl": 19.0, "Debye_temperature_from_the_elastic_constants_in_K": 188, "least_lattice_thermal_conductivity_at_300_K_by_Cahill's_model_in_W/(m_K)": 0.39, "lattice_thermal_conductivity_at_300_K_by_Slack's_formula_in_W/(m_K)": 0.8}, "notes_on_the_results": {"notes": ["Sound, from the elastic constants by VASP's vdW-DF-cx: in a polycrystal 3.13 km/s lengthwise and 1.72 in shear, from a bulk modulus of 35.6 GPa, a shear modulus of 18.0 GPa and a density of 6.06 g/cm³. Its acoustic impedance is 19.0 MRayl.", "The three waves' speeds in km/s are 3.28, 1.73 and 1.62 along a; 2.68, 2.23 and 1.73 along b; 3.27, 2.23 and 1.62 along c. Over all directions they range from 1.27 to 3.52.", "Debye temperature: 188 K, from a mean speed of 1.90 km/s, which is over the single crystal's directions and weights the slowest waves most.", "Cahill's model gives 0.39 W/(m K) at 300 K for the conductivity that its lattice would have as a glass, which is roughly the least that it could have.", "Slack's formula gives 0.79 W/(m K) at 300 K, for 28 atoms in the primitive cell and a Grüneisen parameter of 1.68, which is only guessed from Poisson's ratio, 0.28. No scattering of phonons was calculated."]}, "run_times": {"this_calculation": ["The learned potential PET-OMat, finite-difference Hessian to precondition DFT's relaxation, 7 runs (28 atoms): 8 to 15 s each on 4 vCPUs (AMD EPYC), summing to 83 s.", "VASP, vdW-DF-cx relaxation in a fixed cell for the elastic constants, 7 runs (28 atoms, 280 k-points): from 62 min (2 steps) to 5.5 h (10 steps) on 32 vCPUs (AMD EPYC), summing to 23 h.", "VASP, vdW-DF-cx single point for the elastic constants (28 atoms, 280 k-points): 38 min on 32 vCPUs (AMD EPYC).", "Together these used 756 vCPU-hours."]}}